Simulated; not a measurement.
{"formula": "ZnO", "space_group": "P6_3mc", "property": "dielectric response", "method": {"name": "r²SCAN perturbation theory, at 0 K", "program": "dft", "known_error": "In our tests against measurements, in r²SCAN, electronic permittivities of main-group and closed-shell compounds were typically 4% too high (65 crystals), and static ones under 20 were 4% off (85, mostly measured at room temperature)."}, "notes": ["In our tests on crystals that have gaps under 1.5 eV and no Pb or Bi, the electronic permittivity was up to 40% off.", "The indices and the reflectance, at normal incidence, hold well below the gap and above the vibrations, and the polarisability is by Clausius and Mossotti's relation. A single permittivity is a mean over directions, and the single index and the reflectance follow from the mean electronic permittivity. The principal indices are listed lowest first, and the birefringence is their spread.", "Tensors have x along a and y in the plane of a and b, and a Born tensor is that of the atom at its site's listed position, with a row for each direction of the field. An element's sites are numbered in the structure's order.", "The listed frequencies are harmonic, at Γ and transverse, with each degenerate set given once. Stability away from Γ wasn't calculated.", "The static permittivity is for a cell that keeps its shape, so it leaves out any part from a piezoelectric strain.", "The remaining notes are on the crystal's structure and ground state.", "A crystal with this formula and space group has been made, but this one began from another, predicted structure, and needn't have the same arrangement of atoms.", "The gap of an oxide of Zn, Cd, In or tetravalent Sn in r²SCAN is often half the real one."], "caution": "Some of these results are doubtful; see the notes after them.", "values": {"static_permittivity": 9.23, "electronic_permittivity": 4.48, "ionic_permittivity": 4.74, "refractive_index": 2.12, "principal_refractive_indices": [2.117, 2.117, 2.118], "birefringence": 0.001, "reflectance_below_the_gap": 0.128, "electronic_polarisability_Å3_per_formula_unit": 3.03, "static_permittivity_tensor": [[9.17, 0, 0], [0, 9.17, 0], [0, 0, 9.34]], "electronic_permittivity_tensor": [[4.48, 0, 0], [0, 4.48, 0], [0, 0, 4.49]], "born_charges_e": [{"site": "Zn1", "mean": 2.11}, {"site": "Zn2", "mean": 2.11}, {"site": "Zn3", "mean": 2.11, "tensor": [[2.09, 0, 0], [0, 2.09, 0], [0, 0, 2.16]]}, {"site": "Zn4", "mean": 2.11, "tensor": [[2.11, 0, 0], [0, 2.11, 0], [0, 0, 2.1]]}, {"site": "O1", "mean": -2.11}, {"site": "O2", "mean": -2.11, "tensor": [[-2.1, 0, 0], [0, -2.1, 0], [0, 0, -2.15]]}, {"site": "O3", "mean": -2.11}, {"site": "O4", "mean": -2.1, "tensor": [[-2.1, 0, 0], [0, -2.1, 0], [0, 0, -2.11]]}], "infrared_active_frequencies_cm-1": [66, 67, 88, 187, 188, 263, 387, 392, 411, 413, 429, 551, 557, 560], "permittivity_that_each_adds": [0.0, 0.0, 0.0, 0.0, 0.0, 0.0, 1.62, 3.12, 0.0, 0.01, 0.0, 0.0, 0.0, 0.0], "other_optical_frequencies_cm-1": [38, 38, 82, 83, 102, 102, 243, 244, 397, 399, 424, 425, 552, 553, 559, 563], "highest_polar_longitudinal_frequency_cm-1": 562}, "measured": ["Measured on ZnO (wurtzite, P63mc): electronic permittivity 3.7 (298 K).", "Measured on ZnO (wurtzite, P63mc): refractive index 2.029 (300 K, one of two principal indices).", "Measured on ZnO (wurtzite, P63mc): refractive index 2 (300 K).", "Measured on ZnO (hexagonal, P63mc): refractive index 2.02 (anisotropic).", "Measured on ZnO (zincite, P63mc): size of the birefringence 0.016 (at 589 nm, natural crystal, 99.63% ZnO).", "Measured on ZnO (zincite, P63mc): size of the birefringence 0.016 (at 589 nm, uniaxial positive).", "Measured on ZnO (wurtzite, P63mc): static permittivity 8.5 (298 K).", "Measured on ZnO (hexagonal, P63mc): static permittivity 8.2.", "Measured on ZnO (wurtzite, P63mc): static permittivity 8.5 (averaged).", "Measured on ZnO (phase not stated): zone-centre LO phonon 581 cm⁻¹ (single crystal, 2 K, photoluminescence peak spacing).", "Measured on ZnO (wurtzite, P63mc): zone-centre LO phonon 591 cm⁻¹ (E1, Raman).", "Measured on ZnO (wurtzite, P63mc): zone-centre LO phonon 574 cm⁻¹ (A1 (E parallel to c))."], "structure": {"cell": {"a": 3.223, "c": 20.989}, "sites": [["Zn", "2a", 0, 0, 0], ["Zn", "2b", "1/3", "2/3", 0.1251], ["Zn", "2b", "1/3", "2/3", 0.3749], ["Zn", "2b", "1/3", "2/3", 0.7501], ["O", "2a", 0, 0, 0.094], ["O", "2b", "1/3", "2/3", 0.2191], ["O", "2b", "1/3", "2/3", 0.469], ["O", "2b", "1/3", "2/3", 0.8439]], "relaxed_in": "r²SCAN", "starting_structure": "a calculated one from the Open Quantum Materials Database"}, "ground_state": {"method": "r²SCAN", "program": "dft", "energy_above_hull_meV_per_atom": 7, "magnetic_order": "none"}, "notes_on_the_results": {"notes": ["The least direct gap is only 1.15 eV in r²SCAN, whose gaps are usually too narrow, so the electronic permittivity and the figures that follow from it may be too large. In our tests r²SCAN's ε∞ was 7% above measurement in GaAs, but 29% in Cu₂O, whose band edge has d states.", "Of the 4.74 that the ions add to the mean permittivity, 3.12 comes from the vibration at 392 cm⁻¹ (kinetic energy 80% O and 20% Zn) and 1.62 from that at 387 cm⁻¹ (80% O and 20% Zn). The polar vibrations' mean frequency, weighted by what each adds and taken over inverse squares, is 390 cm⁻¹.", "The lowest optical vibration's kinetic energy is 81% Zn and 19% O, and the highest one's 83% O and 17% Zn.", "The remaining notes are on the crystal's structure and ground state.", "The crystal lies 7 meV per atom above another structure of this formula, a measured one (COD 2300450) in space group P6_3mc too but with its atoms arranged differently."]}, "run_times": {"this_property": ["r²SCAN DFPT Γ-point phonons, permittivity and Born charges with their ground state (16 atoms, 200 k-points, further k-points of its own for the field's response): 96 s on 16 vCPUs (AMD EPYC)."]}}